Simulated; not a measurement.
{"formula": "Ba2ScP2", "space_group": "Ibam", "property": "Bader charges", "method": {"name": "r²SCAN+rVV10, with Bader's analysis of the density", "program": "our DFT code", "known_error": "In our tests on over 100 crystals, our DFT code's and VASP's mean charges of an element differed by 0.01 e in the median, and by about 0.3 e at most, in perchlorates, where our DFT code's match a calculation with all the electrons."}, "notes": ["A Bader charge is not an oxidation state: in a salt it's usually smaller, and in an alloy it also counts how the atoms share the space.", "Our own script averages the atoms' charges, and gives any maximum of the density on a bond between two like atoms of a non-metal or metalloid to those atoms.", "Electrons between the atoms, as in an electride, count as an atom's unless the density has a maximum there."], "structure": {"cell": {"a": 7.065, "b": 13, "c": 6.546}, "sites": [["Ba", "8j", 0.1632, 0.3524, 0], ["Sc", "4a", 0, 0, 0.25], ["P", "8j", 0.2073, 0.1059, 0]], "relaxed_in": "r²SCAN+rVV10", "starting_structure": "a calculated one from the Alexandria database"}, "values": {"mean_charges_e": {"Ba": 1.21, "Sc": 1.52, "P": -1.97}, "mean_basin_volumes_Å3": {"Ba": 30.3, "Sc": 12.0, "P": 38.9}}, "ground_state": {"method": "r²SCAN+rVV10", "program": "our DFT code", "energy_above_hull_meV_per_atom": 33, "magnetic_order": "none"}, "run_times": {"this_property": ["Our DFT code, r²SCAN+rVV10 single point with Bader charges (10 atoms, 300 k-points): 14 s on 16 vCPUs (AMD EPYC)."]}}